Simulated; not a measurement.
{"material": "AlN/Al₀.₃₇₅Ga₀.₆₂₅N on GaN(0001)", "family": "junctions of wurtzite nitrides and oxides", "design": {"substrate": "GaN", "face": "0001", "first": "AlN", "second": "Al0.375Ga0.625N"}, "junction": "AlN/Al₀.₃₇₅Ga₀.₆₂₅N on GaN(0001)", "substrate": "GaN", "face": "0001", "method": "VASP. Each layer is strained to the substrate's lattice and relaxed in r²SCAN+rVV10. Its band edges are HSE06's, plus the shift that spin–orbit coupling gives the valence edge in r²SCAN. A superlattice of the two, relaxed in r²SCAN, lines them up. An alloy's conduction edge is the centre of its lowest unfolded valley.", "check_against_measurements": {"summary": "Against ten measured wurtzite junctions, all with GaN or ZnO as one side, changes in the barrier for holes were worse than predicting none. That comes from ScAlN on GaN, which missed a second-hand value (Jin et al., 2020, as quoted by Lonergan et al., 2026) by 0.79 eV. Our DFT code gives the same barrier within 0.01, and the cause is unchecked. Scandium was left out of these rules after that was seen. The other nine missed by 0.07 on average, where their measured barriers average only 0.11 and none is over 0.25, so they miss the bar too. Of four barriers for electrons, two came out at about half the measured value, and one at over twice it. Larger barriers are unchecked, and the gaps weren't scored.", "properties": {"barrier for electrons": {"bar": "missed, with only four measured junctions against the six needed, which were 0.18 eV off on barriers that average 0.33", "least_change_taken_as_resolved": "0.35 eV"}, "barrier for holes": {"bar": "missed, with an error in a change of 0.25 eV, or 0.09 without one junction with scandium, where predicting no change has 0.17 and the bar is half of that", "least_change_taken_as_resolved": "0.35 eV"}}, "failed": {"barrier for holes, counting one junction with scandium, which was then left out of the family": "an error in a change of 0.25 eV, against a bar of 0.09 and 0.17 for predicting no change"}}, "limits": "The atoms are at rest and the interfaces abrupt. Each layer is taken as coherent and uniform, whether or not it could be grown so. This method's gaps are mostly too small, by up to about 0.3 eV in cubic III–V compounds, 0.5 in cubic II–VI ones and 0.9 in ZnO, so it can close a narrow gap that is really open. On this polar face the layers' polarisation gives them fields. The barriers are the steps at the interfaces, without those. An alloy's small cell can split its top valence bands without any strain, which lifts its valence edge. The small cell also mixes the valleys, so the conduction edge can lie 0.3 eV above the cell's lowest level, and is then uncertain by about 0.1. The line-up is the mean over two cuts of the alloy's cell, of which the first is shown.", "definition": "A barrier is the step in energy that a carrier meets in passing from the first layer into the second, as the mean of the superlattice's two interfaces. For electrons it is the second layer's conduction edge less the first's, and for holes the first layer's valence edge less the second's.", "barriers_eV": {"HSE06": {"electrons": -0.944, "holes": -0.256}, "HSE06 with spin–orbit coupling": {"electrons": -0.944, "holes": -0.255}}, "alignment_as_calculated": "of type I, with both carriers in the second layer, though its smaller barrier is near enough to zero for the method's error to change the type", "fields_along_0001_in_the_superlattices_layers_MV_per_cm": [5.3, -4.3], "first_layer": {"material": "AlN", "cell": "four atoms", "unstrained_a_by_Vegards_law_A": 3.102, "mean_strain_in_plane_percent": 2.58, "strain_along_growth_axis_percent": -1.56, "mean_tensile_stress_in_plane_GPa": 11.5, "mean_bond_lengths_A": {"Al–N": 1.913}, "band_gap_eV": {"HSE06": 5.08, "HSE06 with spin–orbit coupling": 5.08}, "HSE06_valleys_above_conduction_edge_eV": {"Γ": [0.0], "U": [1.04, 1.04, 1.04], "K": [1.26], "M": [1.55, 1.55, 1.55]}, "r2SCAN_splitting_of_top_two_valence_bands_eV": 0.531, "structure_before_relaxing": {"cell_A": [[3.182, 0.0, 0.0], [-1.591, 2.756, 0.0], [0.0, 0.0, 4.895]], "symbols": ["Al", "N", "Al", "N"], "positions_A": [[0.0, 1.837, 1.224], [0.0, 1.837, 3.059], [1.591, 0.919, 3.671], [1.591, 0.919, 0.612]]}, "structure_after_relaxing": {"cell_A": [[3.182, 0.0, 0.0], [-1.591, 2.756, 0.0], [0.0, 0.0, 4.892]], "symbols": ["Al", "N", "Al", "N"], "positions_A": [[0.0, 1.837, 1.189], [-0.0, 1.837, 3.092], [1.591, 0.919, 3.635], [1.591, 0.919, 0.646]]}}, "second_layer": {"material": "Al0.375Ga0.625N", "cell": "one special quasirandom structure of 32 atoms", "unstrained_a_by_Vegards_law_A": 3.152, "mean_strain_in_plane_percent": 0.95, "strain_along_growth_axis_percent": -0.32, "mean_tensile_stress_in_plane_GPa": 4.6, "mean_bond_lengths_A": {"Al–N": 1.905, "Ga–N": 1.954}, "band_gap_eV": {"HSE06": 3.881, "HSE06 with spin–orbit coupling": 3.881}, "HSE06_valleys_above_conduction_edge_eV": {"Γ": [0.0], "U": [1.75, 1.75, 1.75], "K": [2.44], "M": [2.48, 2.48, 2.48]}, "r2SCAN_splitting_of_top_two_valence_bands_by_strain_and_the_cells_low_symmetry_eV": 0.099, "structure_before_relaxing": {"cell_A": [[6.364, 0.0, 0.0], [-3.182, 5.511, 0.0], [0.0, 0.0, 10.146]], "symbols": ["Al", "N", "Ga", "N", "Ga", "N", "Al", "N", "Ga", "N", "Al", "N", "Ga", "N", "Ga", "N", "Ga", "N", "Ga", "N", "Ga", "N", "Al", "N", "Ga", "N", "Ga", "N", "Al", "N", "Al", "N"], "positions_A": [[0.0, 1.837, 1.268], [0.0, 1.837, 3.171], [1.591, 0.919, 3.805], [1.591, 0.919, 0.634], [0.0, 1.837, 6.341], [0.0, 1.837, 8.244], [1.591, 0.919, 8.878], [1.591, 0.919, 5.707], [-1.591, 4.593, 1.268], [-1.591, 4.593, 3.171], [0.0, 3.674, 3.805], [0.0, 3.674, 0.634], [-1.591, 4.593, 6.341], [-1.591, 4.593, 8.244], [0.0, 3.674, 8.878], [0.0, 3.674, 5.707], [3.182, 1.837, 1.268], [3.182, 1.837, 3.171], [4.773, 0.919, 3.805], [4.773, 0.919, 0.634], [3.182, 1.837, 6.341], [3.182, 1.837, 8.244], [4.773, 0.919, 8.878], [4.773, 0.919, 5.707], [1.591, 4.593, 1.268], [1.591, 4.593, 3.171], [3.182, 3.674, 3.805], [3.182, 3.674, 0.634], [1.591, 4.593, 6.341], [1.591, 4.593, 8.244], [3.182, 3.674, 8.878], [3.182, 3.674, 5.707]]}, "structure_after_relaxing": {"cell_A": [[6.364, 0.0, 0.0], [-3.182, 5.511, 0.0], [0.0, 0.0, 10.171]], "symbols": ["Al", "N", "Ga", "N", "Ga", "N", "Al", "N", "Ga", "N", "Al", "N", "Ga", "N", "Ga", "N", "Ga", "N", "Ga", "N", "Ga", "N", "Al", "N", "Ga", "N", "Ga", "N", "Al", "N", "Al", "N"], "positions_A": [[-0.002, 1.834, 1.246], [-0.004, 1.877, 3.152], [1.586, 0.923, 3.79], [1.552, 0.937, 0.621], [-0.001, 1.841, 6.356], [0.001, 1.798, 8.308], [1.588, 0.919, 8.894], [1.592, 0.921, 5.737], [-1.595, 4.593, 1.25], [-1.559, 4.571, 3.209], [0.002, 3.669, 3.798], [0.002, 3.635, 0.662], [-1.585, 4.591, 6.354], [-1.621, 4.614, 8.312], [0.005, 3.674, 8.888], [0.036, 3.692, 5.708], [3.184, 1.838, 1.224], [3.185, 1.839, 3.176], [4.777, 0.92, 3.801], [4.812, 0.934, 0.611], [3.184, 1.835, 6.376], [3.182, 1.834, 8.344], [4.777, 0.913, 8.883], [4.772, 0.88, 5.758], [1.593, 4.595, 1.251], [1.557, 4.574, 3.203], [3.179, 3.675, 3.812], [3.179, 3.68, 0.59], [1.587, 4.592, 6.354], [1.622, 4.614, 8.257], [3.177, 3.679, 8.87], [3.148, 3.691, 5.768]]}}, "superlattice_before_relaxing": {"cell_A": [[6.364, 0.0, 0.0], [-3.182, 5.511, 0.0], [0.0, 0.0, 29.934]], "symbols": ["Al", "N", "Al", "N", "Al", "N", "Al", "N", "Al", "N", "Al", "N", "Al", "N", "Al", "N", "Al", "N", "Al", "N", "Al", "N", "Al", "N", "Al", "N", "Al", "N", "Al", "N", "Al", "N", "Al", "N", "Al", "N", "Al", "N", "Al", "N", "Al", "N", "Al", "N", "Al", "N", "Al", "N", "Al", "N", "Ga", "N", "Ga", "N", "Al", "N", "Ga", "N", "Al", "N", "Ga", "N", "Ga", "N", "Ga", "N", "Ga", "N", "Ga", "N", "Al", "N", "Ga", "N", "Ga", "N", "Al", "N", "Al", "N", "Al", "N", "Ga", "N", "Ga", "N", "Al", "N", "Ga", "N", "Ga", "N", "Ga", "N", "Ga", "N"], "positions_A": [[0.0, 1.837, 1.189], [0.0, 1.837, 3.092], [1.591, 0.919, 3.635], [1.591, 0.919, 0.646], [0.0, 1.837, 6.081], [0.0, 1.837, 7.984], [1.591, 0.919, 8.528], [1.591, 0.919, 5.538], [0.0, 1.837, 10.974], [0.0, 1.837, 12.877], [1.591, 0.919, 13.42], [1.591, 0.919, 10.431], [-1.591, 4.593, 1.189], [-1.591, 4.593, 3.092], [0.0, 3.674, 3.635], [0.0, 3.674, 0.646], [-1.591, 4.593, 6.081], [-1.591, 4.593, 7.984], [0.0, 3.674, 8.528], [0.0, 3.674, 5.538], [-1.591, 4.593, 10.974], [-1.591, 4.593, 12.877], [0.0, 3.674, 13.42], [0.0, 3.674, 10.431], [3.182, 1.837, 1.189], [3.182, 1.837, 3.092], [4.773, 0.919, 3.635], [4.773, 0.919, 0.646], [3.182, 1.837, 6.081], [3.182, 1.837, 7.984], [4.773, 0.919, 8.528], [4.773, 0.919, 5.538], [3.182, 1.837, 10.974], [3.182, 1.837, 12.877], [4.773, 0.919, 13.42], [4.773, 0.919, 10.431], [1.591, 4.593, 1.189], [1.591, 4.593, 3.092], [3.182, 3.674, 3.635], [3.182, 3.674, 0.646], [1.591, 4.593, 6.081], [1.591, 4.593, 7.984], [3.182, 3.674, 8.528], [3.182, 3.674, 5.538], [1.591, 4.593, 10.974], [1.591, 4.593, 12.877], [3.182, 3.674, 13.42], [3.182, 3.674, 10.431], [-0.002, 1.834, 15.924], [-0.004, 1.877, 17.83], [1.586, 0.923, 18.467], [1.552, 0.937, 15.298], [-0.001, 1.841, 21.034], [0.001, 1.798, 22.985], [1.588, 0.919, 23.572], [1.592, 0.921, 20.414], [-1.595, 4.593, 15.927], [-1.559, 4.571, 17.886], [0.002, 3.669, 18.475], [0.002, 3.635, 15.34], [-1.585, 4.591, 21.032], [-1.621, 4.614, 22.99], [0.005, 3.674, 23.565], [0.036, 3.692, 20.385], [3.184, 1.838, 15.901], [3.185, 1.839, 17.853], [4.777, 0.92, 18.479], [4.812, 0.934, 15.289], [3.184, 1.835, 21.054], [3.182, 1.834, 23.021], [4.777, 0.913, 23.56], [4.772, 0.88, 20.436], [1.593, 4.595, 15.928], [1.557, 4.574, 17.88], [3.179, 3.675, 18.49], [3.179, 3.68, 15.267], [1.587, 4.592, 21.031], [1.622, 4.614, 22.934], [3.177, 3.679, 23.547], [3.148, 3.691, 20.446], [-0.002, 1.834, 26.095], [-0.004, 1.877, 28.001], [1.586, 0.923, 28.638], [1.552, 0.937, 25.469], [-1.595, 4.593, 26.098], [-1.559, 4.571, 28.057], [0.002, 3.669, 28.646], [0.002, 3.635, 25.511], [3.184, 1.838, 26.072], [3.185, 1.839, 28.024], [4.777, 0.92, 28.65], [4.812, 0.934, 25.46], [1.593, 4.595, 26.099], [1.557, 4.574, 28.051], [3.179, 3.675, 28.661], [3.179, 3.68, 25.438]]}, "superlattice_after_relaxing": {"cell_A": [[6.364, 0.0, 0.0], [-3.182, 5.511, 0.0], [0.0, 0.0, 29.934]], "symbols": ["Al", "N", "Al", "N", "Al", "N", "Al", "N", "Al", "N", "Al", "N", "Al", "N", "Al", "N", "Al", "N", "Al", "N", "Al", "N", "Al", "N", "Al", "N", "Al", "N", "Al", "N", "Al", "N", "Al", "N", "Al", "N", "Al", "N", "Al", "N", "Al", "N", "Al", "N", "Al", "N", "Al", "N", "Al", "N", "Ga", "N", "Ga", "N", "Al", "N", "Ga", "N", "Al", "N", "Ga", "N", "Ga", "N", "Ga", "N", "Ga", "N", "Ga", "N", "Al", "N", "Ga", "N", "Ga", "N", "Al", "N", "Al", "N", "Al", "N", "Ga", "N", "Ga", "N", "Al", "N", "Ga", "N", "Ga", "N", "Ga", "N", "Ga", "N"], "positions_A": [[-0.0, 1.843, 1.194], [-0.0, 1.841, 3.087], [1.59, 0.917, 3.64], [1.589, 0.921, 0.657], [-0.0, 1.836, 6.088], [-0.0, 1.836, 7.98], [1.591, 0.918, 8.533], [1.59, 0.917, 5.533], [0.0, 1.836, 10.976], [0.001, 1.836, 12.865], [1.587, 0.918, 13.429], [1.592, 0.918, 10.425], [-1.585, 4.59, 1.188], [-1.587, 4.591, 3.083], [-0.001, 3.675, 3.646], [-0.001, 3.67, 0.599], [-1.592, 4.592, 6.088], [-1.592, 4.592, 7.98], [-0.0, 3.674, 8.532], [-0.0, 3.674, 5.536], [-1.59, 4.593, 10.98], [-1.589, 4.594, 12.872], [-0.0, 3.67, 13.423], [-0.0, 3.674, 10.424], [3.181, 1.836, 1.202], [3.181, 1.836, 3.092], [4.773, 0.917, 3.64], [4.774, 0.921, 0.66], [3.182, 1.837, 6.085], [3.182, 1.837, 7.978], [4.772, 0.918, 8.534], [4.773, 0.917, 5.533], [3.182, 1.835, 10.983], [3.182, 1.834, 12.876], [4.777, 0.919, 13.427], [4.772, 0.918, 10.425], [1.584, 4.59, 1.188], [1.586, 4.591, 3.083], [3.181, 3.675, 3.637], [3.181, 3.673, 0.667], [1.591, 4.592, 6.088], [1.591, 4.592, 7.98], [3.182, 3.673, 8.536], [3.182, 3.675, 5.531], [1.59, 4.593, 10.98], [1.589, 4.593, 12.872], [3.182, 3.675, 13.418], [3.182, 3.673, 10.429], [-0.001, 1.84, 15.929], [-0.002, 1.881, 17.841], [1.585, 0.923, 18.466], [1.554, 0.936, 15.328], [-0.0, 1.841, 21.032], [0.001, 1.799, 22.99], [1.588, 0.92, 23.562], [1.592, 0.922, 20.421], [-1.586, 4.589, 15.935], [-1.556, 4.57, 17.902], [0.004, 3.669, 18.482], [-0.0, 3.632, 15.317], [-1.584, 4.591, 21.029], [-1.621, 4.615, 22.993], [0.006, 3.676, 23.554], [0.037, 3.692, 20.396], [3.184, 1.836, 15.921], [3.185, 1.839, 17.874], [4.78, 0.919, 18.479], [4.811, 0.936, 15.324], [3.184, 1.835, 21.049], [3.182, 1.834, 23.024], [4.776, 0.914, 23.551], [4.774, 0.881, 20.444], [1.587, 4.59, 15.931], [1.556, 4.573, 17.892], [3.179, 3.677, 18.492], [3.183, 3.677, 15.306], [1.587, 4.593, 21.029], [1.622, 4.615, 22.936], [3.176, 3.679, 23.538], [3.148, 3.692, 20.455], [-0.001, 1.835, 26.076], [-0.001, 1.877, 27.986], [1.584, 0.924, 28.624], [1.552, 0.939, 25.463], [-1.595, 4.596, 26.079], [-1.559, 4.575, 28.044], [-0.001, 3.668, 28.621], [0.002, 3.637, 25.508], [3.182, 1.839, 26.055], [3.182, 1.839, 28.014], [4.779, 0.924, 28.628], [4.811, 0.935, 25.456], [1.593, 4.597, 26.087], [1.558, 4.576, 28.049], [3.182, 3.676, 28.639], [3.178, 3.682, 25.435]]}, "run_times": ["r²SCAN+rVV10 relaxation of a strained layer in VASP, 2 runs (4 to 32 atoms): 103 to 1,183 s each on 16 vCPUs (AMD EPYC).", "r²SCAN and HSE06 levels of a strained layer in VASP, 2 runs (4 to 32 atoms): 64 to 1,514 s each on 16 vCPUs (Intel Xeon).", "r²SCAN levels of a strained layer, without and with spin–orbit coupling, in VASP, 2 runs (4 to 32 atoms): 24 to 858 s each on 16 vCPUs (AMD EPYC, Intel Xeon).", "r²SCAN relaxation of the superlattice in VASP, 2 runs (96 atoms): 968 to 1,009 s each on 60 vCPUs (AMD EPYC)."]}